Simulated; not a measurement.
{"formula": "BaRhAuBi2", "space_group": "P2_1/m", "property": "orbital make-up of the electronic states", "method": {"name": "r²SCAN+rVV10, with Löwdin's projections of the states", "program": "our DFT code", "known_error": "In our tests on 61 crystals, our DFT code and VASP agreed within 0.05 eV on a centre and 1 point on a share nine times in ten, but another choice of orbitals often changes a share by 10 to 60% of itself, and typically moves a centre by 0.1 eV, or by 0.3 for an early metal's d and 0.7 for a metal's p."}, "notes": ["Our DFT code projects the states on free atoms' orbitals, made orthogonal by Löwdin's method, and our own script averages over energy, so counts and shares are approximate.", "A shell's centre is the mean energy of the middle 80% of its filled states, over all its element's atoms, and its marks are the means around their 10% and 90% points. Its count includes its share of the bonds, so a formally empty shell has one too.", "Energies are from the Fermi level, and states are counted down to −12 eV, or −17 for Ba 5p, Bi 6s and Bi 6p. A shell may have gaps between its marks, so its centre is a mean and needn't be a level. Weight in a distant band can pull a mark far out, and the centre too.", "Densities of states are of both spins, and are converged to about 5%, except beside narrow peaks and in dips. Those at the Fermi level are averaged over about 0.1 eV, so beside a steep edge they take in its tail.", "The rest of the states lies in shells that aren't named, such as most elements' outer s, or in no orbital, as between the atoms. Most metals' empty p shells aren't projected on, so their neighbours' counts and shares take in part of that weight.", "The empty d shell of Ba is projected on for the shares, and not for the counts.", "The d shell of Ba is wide enough to take in part of the neighbours' states, so its weight at the Fermi level can be too high.", "These states are calculated without spin–orbit coupling, which would split Au 5d, Ba 5p and Bi 6p."], "values": {"filled_shells": {"Ba 5p": {"electrons_per_atom": 6.0, "centre_eV": -13.66, "lower_mark_eV": -13.8, "upper_mark_eV": -12.9}, "Rh 4d": {"electrons_per_atom": 8.6, "centre_eV": -2.13, "lower_mark_eV": -3.8, "upper_mark_eV": -0.8}, "Au 5d": {"electrons_per_atom": 9.8, "centre_eV": -4.43, "lower_mark_eV": -5.3, "upper_mark_eV": -3.1}, "Bi 6s": {"electrons_per_atom": 1.8, "centre_eV": -11.16, "lower_mark_eV": -12.2, "upper_mark_eV": -6.5}, "Bi 6p": {"electrons_per_atom": 3.6, "centre_eV": -2.97, "lower_mark_eV": -5.5, "upper_mark_eV": -0.6}}, "states_at_the_fermi_level_per_eV_per_atom": 0.43, "mean_states_per_eV_per_atom_in_ranges_from_the_fermi_level": {"−1.5 to 0 eV": 0.69, "−0.3 to 0 eV": 0.54, "0 to 0.3 eV": 0.42, "0 to 1.5 eV": 0.35}, "shares_at_the_fermi_level_percent": {"Bi 6p": 40, "Rh 4d": 30, "Ba 5d": 13, "Bi 6s": 4, "Au 5d": 4, "the rest": 10}, "states_at_the_fermi_level_per_eV_per_atom_of_its_element": {"Ba 5d": 0.28, "Rh 4d": 0.63, "Au 5d": 0.081, "Bi 6s": 0.043, "Bi 6p": 0.42}}, "structure": {"cell": {"a": 4.943, "b": 4.915, "c": 10.831, "beta": 91.05}, "sites": [["Ba", "2e", 0.2401, 0.25, 0.2435], ["Rh", "2e", 0.2532, 0.25, 0.611], ["Au", "2e", 0.7886, 0.25, 1], ["Bi", "2e", 0.2824, 0.25, 0.857], ["Bi", "2e", 0.7492, 0.25, 0.5003]], "relaxed_in": "r²SCAN+rVV10", "starting_structure": "a calculated one from the Open Quantum Materials Database"}, "ground_state": {"method": "r²SCAN+rVV10", "program": "our DFT code", "energy_above_hull_meV_per_atom": 56, "magnetic_order": "none"}, "notes_on_the_results": {"notes": ["Within 1.5 eV of the Fermi level the density of states, per eV and atom and averaged over about 0.1 eV, is highest (0.89) at −1.35 eV. Within 1.5 eV of the Fermi level it is lowest (0.29) at +1.45 eV."]}, "run_times": {"this_property": ["Our DFT code, r²SCAN+rVV10 single point with density of states, 2 runs (10 atoms, 196 k-points, 1,092-point k-mesh for the density of states): 95 s each on 16 vCPUs (Intel Xeon).", "Of these, the runs added for the analysis of the shells (methods run: r²SCAN+rVV10) used 25 vCPU-minutes.", "Of these, the runs added for the analysis of the Fermi level (methods run: r²SCAN+rVV10) used 25 vCPU-minutes.", "A calculation may also rest on runs that weren't added for it."]}}